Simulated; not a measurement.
{"formula": "BaAuF6", "space_group": "P-1", "property": "lattice thermal conductivity", "of": {"temperature_K": 300}, "method": {"name": "the phonons' Boltzmann equation with three-phonon, four-phonon and isotope scattering but none by spins, and wave-like tunnelling between branches, on forces from r²SCAN", "program": "The DFT code, phono3py 4.13 and FourPhonon 1.3, with our own scripts for the force constants", "known_error": "In our test of r²SCAN near 300 K on 44 crystals that are bonded in three dimensions, it lay typically 13% above single crystals' measured values and 50% above polycrystals', and one in ten was off by a factor of 2. None of those was a metal or a magnet, or held hydrogen."}, "notes": ["The crystal is taken as perfectly ordered, and any mixing of its elements on one kind of site, as in a solid solution, would usually lower the conductivity, and greatly if their masses differ widely.", "The conductivity is a mean over directions, for the perfect lattice as it is at 0 K, whether or not that survives to this temperature.", "The force constants were fitted to the forces in 86 randomly displaced supercells, with Born charges found by perturbation theory with PBEsol+U, on the crystal as relaxed in that, with a U of 2.5 eV on Au.", "The forces are those of the antiferromagnetic state that was calculated, at 0 K. Heat that the spins carry is left out, and so is their scattering of phonons. That scattering would lower the lattice's part, above all where the spins are disordered. In our test at 300 K, MnF₂, MnO and MnTe, and NiO and Fe₂O₃ with a U, came out at 0.7 to 1.4 times their measured conductivities, but Cr₂O₃ at 3.4 times.", "The strongest bonds set the cubic forces' share, which says little of a loosely held atom.", "The carriers' medians are weighted by the heat that each mode carries, and that of the free path needn't be the product of the other two. These medians follow whichever modes still carry the heat, so more scattering can raise them.", "Branches are counted from the lowest at each wavevector.", "The phonons' mesh has 1,331 wavevectors, and a listed mode's share of the heat is that of all its equivalent wavevectors together. The modes nearest Γ also stand for the longer waves that the mesh misses, so their shares, and those of the lowest frequencies, depend on the mesh.", "Tunnelling between branches is in the conductivity, and is left out of the shares of the heat and of the medians.", "An element's sites are numbered in the order in which the structure lists them.", "The heat capacity and the diffusivity too are the vibrations' alone.", "Wavevectors q are in the reciprocal axes of the conventional cell.", "The values leave out spin–orbit coupling.", "The remaining notes are on the crystal's structure and ground state.", "r²SCAN can choose the wrong magnetic order, or give one to a crystal that really has none."], "caution": "The crystal's structure or ground state is in some doubt; see the notes after the results.", "values": {"conductivity_W_per_m_K": 2.0, "conductivity_by_axis_W_per_m_K": {"a": 2.1, "b": 1.9, "c": 1.8}, "principal_conductivities_W_per_m_K": [1.5, 2.0, 2.6], "isotopically_pure_conductivity_W_per_m_K": 2.0, "conductivity_in_100_nm_grains_W_per_m_K": 1.7, "conductivity_by_axis_within_one_100_nm_grain_W_per_m_K": {"a": 1.8, "b": 1.7, "c": 1.6}, "frequency_below_which_heat_is_carried_in_100_nm_grains_cm-1": {"50%": 54, "90%": 203}, "percent_of_heat_by_the_lowest_three_branches_in_100_nm_grains": 74, "lattice_thermal_diffusivity_mm2_per_s": 0.82, "isochoric_heat_capacity_MJ_per_m3_K": 2.46, "heat_carriers": {"median_free_path_nm": 8.7, "median_speed_km_per_s": 1.9, "median_lifetime_ps": 4.4, "percent_of_heat_capacity_that_carries_half_the_heat": 2.4}, "frequency_below_which_heat_is_carried_cm-1": {"50%": 50, "90%": 169}, "percent_of_heat_by_frequency_cm-1": {"0 to 50": 50, "50 to 100": 36, "100 to 150": 4, "150 to 200": 2, "200 to 250": 2, "250 to 300": 1, "300 to 350": 1, "over 350": 5}, "percent_of_heat_by_branch": {"1": 25, "2": 25, "3": 27, "4": 5, "5": 3, "6": 1, "7 to 24": 13}, "modes_that_carry_the_most_heat": [{"branch": 3, "at": "q = (1/11, 0, 0)", "equivalent_wavevectors": 2, "frequency_cm-1": 24, "speed_km_per_s": 3.6, "lifetime_ps": 35, "percent_of_heat": 2.6}, {"branch": 3, "at": "q = (0, 1/11, 0)", "equivalent_wavevectors": 2, "frequency_cm-1": 19, "speed_km_per_s": 3.3, "lifetime_ps": 27, "percent_of_heat": 1.5}, {"branch": 3, "at": "q = (0, 0, 1/11)", "equivalent_wavevectors": 2, "frequency_cm-1": 20, "speed_km_per_s": 3.4, "lifetime_ps": 24, "percent_of_heat": 1.4}, {"branch": 2, "at": "q = (1/11, 0, −1/11)", "equivalent_wavevectors": 2, "frequency_cm-1": 18, "speed_km_per_s": 2.1, "lifetime_ps": 41, "percent_of_heat": 0.9}, {"branch": 1, "at": "q = (0, 1/11, 0)", "equivalent_wavevectors": 2, "frequency_cm-1": 14, "speed_km_per_s": 2.2, "lifetime_ps": 36, "percent_of_heat": 0.9}, {"branch": 2, "at": "q = (1/11, 0, 0)", "equivalent_wavevectors": 2, "frequency_cm-1": 16, "speed_km_per_s": 2.6, "lifetime_ps": 22, "percent_of_heat": 0.8}, {"branch": 1, "at": "q = (1/11, −1/11, 0)", "equivalent_wavevectors": 2, "frequency_cm-1": 14, "speed_km_per_s": 1.9, "lifetime_ps": 45, "percent_of_heat": 0.8}, {"branch": 3, "at": "q = (1/11, 1/11, 0)", "equivalent_wavevectors": 2, "frequency_cm-1": 37, "speed_km_per_s": 3.8, "lifetime_ps": 12, "percent_of_heat": 0.7}], "heat_capacity_weighted_anharmonic_linewidth_percent_of_frequency": 3.7, "cubic_forces_at_classical_thermal_displacements_percent_of_harmonic": 20, "four_phonon_percent_of_heat_carrying_phonons_scattering": 10, "tunnelling_percent_of_conductivity": 9}, "structure": {"cell": {"a": 4.682, "b": 5.036, "c": 5.121, "alpha": 95.9, "beta": 98.36, "gamma": 98.04}, "sites": [["Ba", "1a", 0, 0, 0], ["Au", "1h", 0.5, 0.5, 0.5], ["F", "2i", 0.1544, 0.5599, 0.2688], ["F", "2i", 0.269, 0.1653, 0.5564], ["F", "2i", 0.4367, 0.7462, 0.851]], "relaxed_in": "r²SCAN", "starting_structure": "a calculated one from the Open Quantum Materials Database"}, "ground_state": {"method": "r²SCAN", "program": "dft", "energy_above_hull_meV_per_atom": 22, "magnetic_order": "antiferromagnetic"}, "notes_on_the_results": {"notes": ["The direction of the lowest principal value lies 36° from c.", "The conductivity would be 13% higher without four-phonon scattering, and unchanged in the relaxation-time approximation.", "Our own correction for the longest sound waves, which phono3py's mesh samples poorly, gives 8% of the conductivity.", "The grains' walls are taken to scatter every phonon. The conductivity in grains includes 0.18 W/(m K) of tunnelling, which was calculated again with the walls' scattering added to the modes' widths. The values by axis within one grain include tunnelling.", "Tunnelling isn't calculated again for the mean values without four-phonon scattering and with one isotope of each element, but is held at 0.18 W/(m K).", "By the fitted force constants, the lowest optical mode at Γ is 83 cm⁻¹, with 69% of its kinetic energy on Ba, 21% on Au and 10% on F; and the lowest mode of the waves that double the cell, at q = (0, 1/2, 1/2), is 43 cm⁻¹, with 40% of its kinetic energy on Ba, 39% on Au and 22% on F (11% on F3). A mode can be low because its atoms are heavy, so these shares needn't show which atom is held most loosely.", "A separate calculation of its harmonic spectrum, by frozen waves, found no imaginary mode at its own wavevectors.", "The remaining notes are on the crystal's structure and ground state.", "Without a U, the gap in r²SCAN of a compound with moments on an open d shell can be several times too narrow."]}, "run_times": {"this_property": ["Drawing of randomly displaced supercells: 1 s on 4 vCPUs (AMD EPYC).", "r²SCAN single point, 90 runs (spin-polarised): from 10 s (48 atoms, 12 k-points) to 84 s (80 atoms, 18 k-points) on 16 vCPUs, summing to 47 min.", "PBEsol+U single point, 4 runs (16 atoms, spin-polarised): from 11 s (24 k-points, light settings) to 16 s (40 k-points) on 4 vCPUs (AMD EPYC), summing to 54 s.", "PBEsol+U single point, 2 runs (16 atoms, spin-polarised): 20 s (168 k-points) and 22 s (192 k-points) on 16 vCPUs (AMD EPYC).", "PBEsol+U search for the lowest filling of the orbitals, 2 runs (16 atoms, 12 k-points, spin-polarised, light settings): 5 to 8 s each on 4 vCPUs (AMD EPYC).", "PBEsol+U relaxation, 2 runs (16 atoms, spin-polarised): 15 s (40 k-points, 9 steps) and 16 s (96 k-points, 2 steps) on 16 vCPUs (AMD EPYC).", "PBEsol+U single point with band energies, 3 runs (16 atoms, 168 k-points, spin-polarised): from 11 s (bands at 15 k-points) to 22 s (bands at 297 k-points) on 16 vCPUs (AMD EPYC), summing to 51 s.", "PBEsol+U DFPT permittivity and Born charges with their ground state (16 atoms, 108 k-points, further k-points of its own for the field's response, spin-polarised): 1.7 min on 16 vCPUs (AMD EPYC).", "phono3py and FourPhonon, phonon Boltzmann transport with three-phonon scattering and randomly sampled four-phonon processes, after a fit of force constants to given forces (8 atoms, 1,331 three-phonon q-points): 7.8 min on 16 vCPUs (AMD EPYC).", "Together these used 16 vCPU-hours."]}}